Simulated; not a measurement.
{"formula": "AgRu3O12", "space_group": "R3c", "property": "phonon spectrum", "method": {"name": "harmonic phonons by finite displacements in r²SCAN", "program": "Our DFT code for the forces and phonopy 4.13 for the interpolation, with our own scripts for the force constants and sums", "known_error": "In our tests of r²SCAN, 11 of 136 crystals with a measured structure had an imaginary mode, and in 7 crystals whose lowest mode was at 20i to 73i cm⁻¹, VASP's lay within 9 cm⁻¹ of it."}, "notes": ["The force constants are from frozen waves at 4 distinct wavevectors, on a superlattice that is at least 17 Å across. The softest waves were calculated again with more k-points.", "The electrons are smeared by 0.15 eV, which weakens any anomaly that comes from the Fermi surface.", "The zone's boundary is listed only where a wave doubles the cell.", "r²SCAN can invent an imaginary mode in a magnetic metal: in our test it gave a stable ferromagnet (hcp Co) a large one, in two programs.", "The k-points can move a metal's low modes far: in our tests a denser mesh raised one by half in one metal, and made a large imaginary one real in another.", "The spectrum is that of this magnetic state, and weak moments that the real metal lacks could hide an instability.", "The dispersion's lines are in the reciprocal axes of the conventional cell, and run from Γ up to the wave that doubles the primitive cell. A point with * is interpolated, which is least sure for the lowest branches, and can make a real mode imaginary. Only the lowest and the highest modes are listed, and … stands for the rest.", "A negative frequency is an imaginary one.", "Wavevectors q are in the reciprocal axes of the conventional cell.", "The remaining notes are on the crystal's structure and ground state.", "r²SCAN can choose the wrong magnetic order, or give one to a crystal that really has none."], "caution": "Some of these results are doubtful; see the notes after them.", "values": {"has_imaginary_modes": null, "highest_frequency_cm-1": 971, "optical_frequencies_at_gamma_cm-1": [-4, -4, 20, 22, 22, 24, 28, 28, 34, 46, 46, 49, 49, 49, 53, 53, 59, 59, 62, 62, 64, 68, 68, 70, 79, 82, 86, 94, 94, 96, 121, 121, 123, 127, 127, 172, 186, 186, 187, 287, 287, 292, 292, 293, 293, 297, 297, 300, 300, 303, 305, 314, 314, 318, 318, 324, 324, 324, 326, 333, 334, 337, 337, 345, 345, 347, 347, 348, 348, 813, 813, 842, 842, 857, 881, 881, 882, 903, 903, 907, 917, 936, 936, 937, 937, 946, 953, 958, 958, 962, 962, 965, 971], "frequencies_at_zone_boundary_cm-1": {"q = (0, 1/2, 1)": [4, 8, 9, 12, 17, 22, 24, 26, 29, 32, 35, 36, 38, 43, 45, 49, 51, 53, 55, 57, 60, 60, 66, 67, 69, 70, 74, 77, 78, 81, 91, 92, 94, 121, 125, 126, 127, 142, 158, 186, 186, 187, 287, 287, 288, 292, 294, 294, 297, 298, 300, 300, 302, 303, 315, 316, 316, 318, 324, 325, 325, 325, 327, 336, 336, 337, 345, 345, 345, 347, 350, 350, 813, 829, 845, 847, 854, 854, 881, 897, 901, 903, 909, 912, 936, 937, 939, 940, 943, 945, 959, 960, 962, 964, 968, 970], "q = (0, 0, 3/2)": [11, 11, 11, 11, 22, 22, 27, 27, 27, 27, 29, 29, 43, 43, 43, 43, 55, 55, 55, 55, 57, 57, 66, 66, 66, 66, 77, 77, 83, 83, 100, 100, 100, 100, 107, 107, 164, 164, 164, 164, 181, 181, 290, 290, 290, 290, 293, 293, 298, 298, 298, 298, 304, 304, 316, 316, 316, 316, 325, 325, 331, 331, 331, 331, 333, 333, 346, 346, 346, 346, 348, 348, 825, 825, 825, 825, 868, 868, 894, 894, 894, 894, 914, 914, 936, 936, 936, 936, 949, 949, 961, 961, 961, 961, 969, 969], "q = (1/2, 0, 1/2)": [14, 14, 19, 19, 22, 22, 25, 25, 30, 30, 36, 36, 42, 42, 43, 43, 52, 52, 55, 55, 58, 58, 65, 65, 68, 68, 76, 76, 79, 79, 92, 92, 101, 101, 114, 114, 164, 164, 167, 167, 180, 180, 288, 288, 290, 290, 293, 293, 298, 298, 300, 300, 303, 303, 315, 315, 317, 317, 324, 324, 326, 326, 331, 331, 337, 337, 345, 345, 347, 347, 350, 350, 827, 827, 832, 832, 863, 863, 893, 893, 895, 895, 913, 913, 936, 936, 940, 940, 944, 944, 960, 960, 963, 963, 969, 969]}, "dispersion_cm-1": {"(ζ, 0, 0)": {"ζ = 0": [-4, -4, 0, 0, 0, 20, 22, 22, 24, 28, 28, 34, 46, 46, 49, 49, 49, 53, 53, 59, 59, 62, 62, 64, 68, 68, "…", 953, 958, 958, 962, 962, 965, 971], "ζ = 3/4*": [9, 12, 14, 17, 17, 22, 23, 27, 28, 30, 31, 34, 41, 43, 44, "…", 960, 962, 962, 968, 970], "ζ = 3/2": [4, 8, 9, 12, 17, 22, 24, 26, 29, 32, 35, 36, 38, 43, 45, "…", 960, 962, 964, 968, 970]}, "(ζ, ζ, 0)": {"ζ = 0": [-4, -4, 0, 0, 0, 20, 22, 22, 24, 28, 28, 34, 46, 46, 49, 49, 49, 53, 53, 59, 59, 62, 62, 64, 68, 68, "…", 953, 958, 958, 962, 962, 965, 971], "ζ = 1/3*": [7, 14, 18, 19, 20, 21, 25, 26, 29, 33, 34, 35, 39, 40, 45, "…", 960, 963, 963, 969, 969], "ζ = 1/2": [4, 8, 9, 12, 17, 22, 24, 26, 29, 32, 35, 36, 38, 43, 45, "…", 960, 962, 964, 968, 970]}, "(0, 0, ζ)": {"ζ = 0": [-4, -4, 0, 0, 0, 20, 22, 22, 24, 28, 28, 34, 46, 46, 49, 49, 49, 53, 53, 59, 59, 62, 62, 64, 68, 68, "…", 953, 958, 958, 962, 962, 965, 971], "ζ = 3/4*": [6, 6, 10, 10, 16, 22, 22, 22, 24, 29, 29, 33, 43, 43, 47, 47, 51, 53, 53, 58, 58, 62, 64, 64, "…", 952, 959, 959, 962, 962, 967, 971], "ζ = 3/2": [11, 11, 11, 11, 22, 22, 27, 27, 27, 27, 29, 29, 43, 43, 43, 43, 55, 55, 55, 55, 57, 57, 66, 66, 66, 66, 77, 77, 83, 83, 100, 100, 100, 100, 107, 107, 164, 164, 164, 164, 181, 181, 290, 290, 290, 290, "…", 914, 914, 936, 936, 936, 936, 949, 949, 961, 961, 961, 961, 969, 969]}}, "density_of_states": {"bin_width_cm-1": 50, "percent_of_modes": [17, 17, 5, 5, 0, 10, 21, 1, 0, 0, 0, 0, 0, 0, 0, 0, 4, 5, 9, 6], "percent_imaginary": "<0.1"}, "mean_frequency_cm-1": null, "zero_point_energy_meV_per_atom": null, "vibrational_entropy_J_per_K_mol_atoms": null, "isochoric_heat_capacity_J_per_K_mol_atoms": null}, "structure": {"cell": {"a": 8.785, "c": 30.509}, "sites": [["Ag", "6a", 0, 0, 0], ["Ru", "18b", 0.0417, 0.3122, 0.085], ["O", "18b", 0.1114, 0.2565, 0.0382], ["O", "18b", 0.1503, 0.3836, 0.4038], ["O", "18b", 0.2163, 0.4311, 0.1191], ["O", "18b", 0.2255, 0.4315, 0.2777]], "relaxed_in": "r²SCAN", "starting_structure": "a calculated one from the Alexandria database"}, "ground_state": {"method": "r²SCAN", "program": "our DFT code", "energy_above_hull_meV_per_atom": 78, "magnetic_order": "ferromagnetic", "kind_of_order_is_decided_in_this_method": false}, "notes_on_the_results": {"notes": ["It isn't settled whether any mode is imaginary. The lowest calculated mode is 4i cm⁻¹ at Γ. That mode's stiffness is within the calculation's noise of zero. It has 58% of its kinetic energy on Ru and 42% on O. O moves furthest.", "The sums over the modes don't count as values, since they need every mode to be real, which is in doubt. With every imaginary mode taken as a real one of the same size, the sums over the zone give a mean frequency of 358 cm⁻¹, a zero-point energy of 66.6 meV per atom, and at 298 K an entropy of 31.2 and a heat capacity of 18.7 J/(K·mol of atoms). The lowest gap in the spectrum runs from 187 to 287 cm⁻¹.", "It's calculated as a metal, without LO–TO splitting, so if the real crystal has a gap, the top of each band of modes may be too low.", "The forces are those of its calculated ferromagnetic order at 0 K.", "The remaining notes are on the crystal's structure and ground state.", "The magnetic order is undecided, since a rougher run with opposed spins, which are slight within the atomic spheres, ended near or below parallel spins and wasn't followed up.", "In r²SCAN, a gap as narrow as this crystal's is often half the real one, or less."]}, "run_times": {"this_property": ["Our DFT code, r²SCAN single point, 186 runs (spin-polarised): from 88 s (32 atoms, 128 k-points) to 22 min (64 atoms, 144 k-points) on 16 vCPUs, summing to 23 h.", "Our DFT code, r²SCAN single point, 104 runs (64 atoms, 144 k-points, spin-polarised): 7.1 to 28 min each on 32 vCPUs, summing to 22 h.", "phonopy, phonon spectrum and thermal properties from given force constants (32 atoms): 3 s on 4 vCPUs (AMD EPYC).", "phonopy, phonon density of states from given force constants (32 atoms): 2 s on 4 vCPUs (AMD EPYC).", "phonopy, phonon dispersion from given force constants (32 atoms): 2 s on 4 vCPUs (AMD EPYC).", "Together these used 1055 vCPU-hours."]}}